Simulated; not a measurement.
{"formula": "KRuInH6", "space_group": "P312", "property": "band gap", "method": {"name": "HSE06, without phonons or spin–orbit coupling, but for the values that name the coupling", "program": "dft", "known_error": "In our tests on 13 compounds of Ru, Rh or Os without moments, to which it gave under 2.3 eV, HSE06's gap was always wider than the measured one, by 0.35 eV on average."}, "notes": ["If this gap lies between the filled and the empty d levels of Ru, excitations within that shell can absorb light far below it.", "HSE06's band edges were sought on its k-mesh, at points where the ground state's bands lie at or near their edges, and where its own levels pointed to a narrower gap. So a place that symmetry doesn't fix is usually taken from those bands, and is only rough.", "Coordinates of k are in the reciprocal axes of the conventional cell."], "structure": {"cell": {"a": 4.713, "c": 6.056}, "sites": [["K", "1a", 0, 0, 0], ["Ru", "1d", "1/3", "2/3", 0.5], ["In", "1f", "2/3", "1/3", 0.5], ["H", "6l", 0.0823, 0.3773, 0.3212]], "relaxed_in": "r²SCAN", "starting_structure": "a calculated one from the Alexandria database"}, "values": {"band_gap_eV": 3.32, "gap_type": "indirect, but nearly direct", "valence_top_at": "near k = (0.67, −0.33, 0.19)", "conduction_bottom_at": "near k = (0.33, 0.33, 0.45)", "least_direct_gap_eV": 3.33, "least_direct_gap_at": "near k = (0.33, 0.33, 0.45)", "band_gap_with_spin_orbit_eV": 3.23}, "ground_state": {"method": "r²SCAN", "program": "dft", "energy_above_hull_meV_per_atom": 0, "band_gap_eV": 2.4, "magnetic_order": "none"}, "notes_on_the_results": {"notes": ["The gap with spin–orbit coupling is HSE06's, less the 0.09 eV that the coupling takes from the gap in r²SCAN on this structure."]}, "run_times": {"this_property": ["HSE06 single point with band energies (9 atoms, 81 k-points, bands at 5 k-points): 25 s on 16 vCPUs (Intel Xeon).", "r²SCAN+SOC single point with band energies (9 atoms, 81 k-points, with a search for the band edges over many further k-points): 16 s on 16 vCPUs (Intel Xeon).", "Together these used 11 vCPU-minutes.", "Of these, the runs added for a study of the band edges with spin–orbit coupling (methods run: r²SCAN+SOC) used 4.3 vCPU-minutes.", "A calculation may also rest on runs that weren't added for it."]}}